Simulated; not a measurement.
{"formula": "TiW3", "space_group": "Fm-3m", "property": "electron–phonon coupling and superconductivity", "method": {"name": "Harmonic phonons and their coupling to the electrons by linear response in PBEsol, with spin–orbit coupling, and then the isotropic Eliashberg equations, with an assumed μ* of 0.13, the conventional value (arXiv:cond-mat/9604124), which we take at the phonons' root mean square energy", "program": "dft", "known_error": "In our tests on 11 heavy superconductors it gave 0.4 to 3.4 times the measured transition temperatures, and typically 0.8 times."}, "notes": ["The mesh of phonons stands for a supercell 13 Å wide. The electrons' smearing of 0.4 eV, with which the phonons were calculated, can hide a weak charge-density wave.", "A transition temperature of zero means that none was found down to 0.1 K.", "It's in PBEsol since the DFT code's linear response in r²SCAN doesn't take spin–orbit coupling."], "caution": "Some of these results are doubtful; see the notes after them.", "structure": {"cell": {"a": 6.32}, "sites": [["Ti", "4a", 0, 0, 0], ["W", "4b", 0.5, 0.5, 0.5], ["W", "8c", 0.25, 0.25, 0.25]], "relaxed_in": "r²SCAN", "starting_structure": "an ordered model of a disordered alloy, made by putting other elements into a structure from the Materials Project or the Crystallography Open Database and relaxing it with the learned potential PET-OMat"}, "values": {"electron_phonon_coupling_lambda": 0.34, "lambda_by_the_element_that_moves": {"Ti": 0.08, "W": 0.26}, "three_lowest_branches_share_of_lambda_percent": 31, "most_strongly_coupled_share_of_the_zone_that_gives_half_of_lambda_percent": 39, "superconducting_temperature_K": 0.0, "superconducting_temperature_at_other_mu_star_K": {"0.10": 0.27, "0.16": 0}, "superconducting_temperature_anisotropic_K": 0.0, "sommerfeld_coefficient_with_phonon_enhancement_mJ_per_K2_per_mol_of_formula_units": 10, "states_of_both_spins_at_fermi_level_per_eV_per_atom": 0.82, "plasma_energy_eV": 7.3, "root_mean_square_fermi_speed_1e6_m_per_s": 0.62, "coupling_weighted_logarithmic_mean_phonon_energy_meV": 19, "coupling_weighted_root_mean_square_phonon_energy_meV": 22, "lambda_times_mean_square_phonon_energy_meV2": 170, "phonon_energy_below_which_half_of_lambda_lies_meV": 19, "highest_phonon_energy_meV": 38}, "ground_state": {"method": "r²SCAN", "program": "dft", "energy_above_hull_meV_per_atom": 35, "magnetic_order": "none"}, "notes_on_the_results": {"notes": ["The values aren't for the structure given, but for the one to which it relaxes again in PBEsol without spin–orbit coupling, where its volume is 1.7% smaller.", "With an eighth of the points on the mesh for the Fermi surface, λ comes out within 1%. The full mesh's density of states is within 3% of the converged one. The phonons' own mesh wasn't refined. The phonons were calculated directly at none of the wavevectors that would double the primitive cell, so an instability there could be missed.", "The remaining notes are on the crystal's structure and ground state.", "Another structure of this formula, one built by analogy with a form of TiMo₃, in space group Immm, lies 12 meV per atom below the crystal."]}, "run_times": {"this_property": ["PBEsol single point (4 atoms, 5×5×5 k-mesh): 5 s on 4 vCPUs (Intel Xeon).", "PBEsol relaxation, 2 runs (4 atoms): 8 s (9×9×9 k-mesh, 5 steps) and 9 s (15×15×15 k-mesh, 4 steps) on 4 vCPUs.", "PBEsol+SOC DFPT electron–phonon coupling with its ground state, Boltzmann resistivity and Eliashberg equations (4 atoms, 9×9×9 k-mesh, 3×3×3 q-mesh, 22×22×22 fine k- and q-mesh): 23 min on 60 vCPUs (Intel Xeon).", "Together these used 23 vCPU-hours."]}}